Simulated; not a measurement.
{"formula": "Ca2AlF7", "space_group": "Pnma", "property": "dielectric response", "method": {"name": "r²SCAN perturbation theory, at 0 K", "program": "dft", "known_error": "In our tests against measurements, in r²SCAN, electronic permittivities of main-group and closed-shell compounds were typically 4% too high (65 crystals), and static ones under 20 were 4% off (85, mostly measured at room temperature)."}, "notes": ["The indices and the reflectance, at normal incidence, hold well below the gap and above the vibrations, and the polarisability is by Clausius and Mossotti's relation. A single permittivity is a mean over directions, and the single index and the reflectance follow from the mean electronic permittivity. The principal indices are listed lowest first, and the birefringence is their spread.", "Tensors have x along a and y in the plane of a and b, and a Born tensor is that of the atom at its site's listed position, with a row for each direction of the field. An element's sites are numbered in the structure's order.", "The listed frequencies are harmonic, at Γ and transverse, with each degenerate set given once. Stability away from Γ wasn't calculated.", "The remaining notes are on the crystal's structure and ground state.", "The gap of a halide in r²SCAN is typically 25 to 35% too narrow, by our tests."], "values": {"static_permittivity": 6.58, "electronic_permittivity": 2.06, "ionic_permittivity": 4.52, "refractive_index": 1.44, "principal_refractive_indices": [1.429, 1.43, 1.447], "birefringence": 0.018, "reflectance_below_the_gap": 0.032, "electronic_polarisability_Å3_per_formula_unit": 7.96, "static_permittivity_tensor": [[5.99, 0, 0], [0, 6.14, 0], [0, 0, 7.62]], "electronic_permittivity_tensor": [[2.04, 0, 0], [0, 2.04, 0], [0, 0, 2.09]], "born_charges_e": [{"site": "Ca1", "mean": 2.34, "tensor": [[2.29, 0, -0.09], [0, 2.33, 0], [-0.06, 0, 2.41]]}, {"site": "Ca2", "mean": 2.36, "tensor": [[2.3, 0, -0.11], [0, 2.33, 0], [-0.13, 0, 2.46]]}, {"site": "Al", "mean": 2.89, "tensor": [[2.9, 0, -0.04], [0, 2.79, 0], [0.03, 0, 2.97]]}, {"site": "F1", "mean": -1.08, "tensor": [[-1.39, 0, -0.13], [0, -0.74, 0], [-0.12, 0, -1.12]]}, {"site": "F2", "mean": -1.05, "tensor": [[-1.51, 0, 0.08], [0, -0.74, 0], [0.06, 0, -0.91]]}, {"site": "F3", "mean": -1.16, "tensor": [[-1.38, 0, -0.1], [0, -0.76, 0], [-0.1, 0, -1.34]]}, {"site": "F4", "mean": -1.08, "tensor": [[-0.78, -0.1, 0.02], [-0.11, -1.31, 0.17], [0.03, 0.16, -1.14]]}, {"site": "F5", "mean": -1.07, "tensor": [[-0.83, 0.08, 0.14], [0.08, -1.3, -0.13], [0.17, -0.12, -1.1]]}], "infrared_active_frequencies_cm-1": [84, 94, 105, 120, 144, 155, 172, 176, 181, 188, 209, 221, 226, 234, 254, 260, 270, 275, 277, 286, 290, 295, 300, 317, 346, 350, 352, 359, 362, 362, 370, 402, 414, 438, 440, 449, 470, 492, 546, 569, 573, 592, 606, 622, 681], "permittivity_that_each_adds": [0.04, 0.55, 0.01, 0.0, 0.08, 0.13, 0.02, 0.32, 0.2, 0.01, 0.66, 0.01, 0.18, 0.04, 0.28, 0.03, 0.02, 0.64, 0.04, 0.21, 0.05, 0.04, 0.01, 0.01, 0.06, 0.01, 0.0, 0.11, 0.02, 0.14, 0.01, 0.01, 0.0, 0.0, 0.02, 0.0, 0.0, 0.0, 0.24, 0.0, 0.03, 0.1, 0.16, 0.02, 0.0], "other_optical_frequencies_cm-1": [65, 68, 69, 76, 84, 86, 107, 112, 114, 118, 125, 132, 134, 137, 149, 155, 163, 167, 175, 179, 193, 196, 203, 209, 216, 221, 222, 225, 238, 243, 246, 247, 257, 259, 268, 270, 270, 276, 279, 284, 299, 301, 310, 314, 324, 331, 341, 353, 366, 370, 389, 389, 394, 397, 404, 413, 421, 427, 433, 434, 442, 458, 459, 555, 573, 574, 576, 582, 598, 627, 627, 644], "highest_polar_longitudinal_frequency_cm-1": 705}, "structure": {"cell": {"a": 7.677, "b": 6.987, "c": 9.525}, "sites": [["Ca", "4c", 0.1161, 0.25, 0.2415], ["Ca", "4c", 0.3044, 0.25, 0.8936], ["Al", "4c", 0.3118, 0.25, 0.5564], ["F", "4c", 0.0331, 0.25, 0.0088], ["F", "4c", 0.0967, 0.25, 0.6263], ["F", "4c", 0.374, 0.25, 0.1281], ["F", "8d", 0.1294, 0.5712, 0.1853], ["F", "8d", 0.2485, 0.5736, 0.9246]], "relaxed_in": "r²SCAN", "starting_structure": "a measured one from the Crystallography Open Database"}, "ground_state": {"method": "r²SCAN", "program": "dft", "energy_above_hull_meV_per_atom": 1, "magnetic_order": "none"}, "notes_on_the_results": {"notes": ["Of the 4.52 that the ions add to the mean permittivity, 0.66 comes from the vibration at 209 cm⁻¹ (kinetic energy 63% F and 36% Ca), 0.64 from that at 275 cm⁻¹ (53% Ca and 47% F) and 0.55 from that at 94 cm⁻¹ (80% F and 16% Ca). The polar vibrations' mean frequency, weighted by what each adds and taken over inverse squares, is 185 cm⁻¹.", "The lowest optical vibration's kinetic energy is 82% F and 11% Ca, and the highest one's 57% Al and 41% F.", "The structure's symmetry forbids piezoelectricity."]}, "run_times": {"this_property": ["r²SCAN DFPT Γ-point phonons, permittivity and Born charges with their ground state (40 atoms, 24 k-points, further k-points of its own for the field's response): 2.6 min on 16 vCPUs (AMD EPYC)."]}}